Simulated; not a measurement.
{"title": "Selective deposition: NiCp₂ [bis(cyclopentadienyl)nickel] on a layer of the inhibitor SiMe₃(NMe₂) [(dimethylamino)trimethylsilane] on methylated amorphous SiO₂ (a model of SiOCH), with 2.8 Si–CH₃ and 1.4 OH per nm²", "layer": {"each_molecule_binds_by": "SiMe₃(NMe₂) + H* → SiC₃H₉* + C₂H₇N", "molecules_in_the_full_cell": 1, "molecules_per_nm2": 0.7, "note": "The layer is taken as given here, whether or not it would form and last at a process's temperature."}, "notation": "A star marks what is bound to the surface, and an inhibitor's group is written as its formula in square brackets.", "series": [{"series": "Selective deposition: NiCp₂ [bis(cyclopentadienyl)nickel] on a layer of SiMe₃(NMe₂) [(dimethylamino)trimethylsilane] on each surface", "what_changes": "the surface"}, {"series": "Selective deposition: each precursor on a layer of SiMe₃(NMe₂) [(dimethylamino)trimethylsilane] on methylated amorphous SiO₂ (a model of SiOCH), with 2.8 Si–CH₃ and 1.4 OH per nm²", "what_changes": "the precursor"}, {"series": "Selective deposition: NiCp₂ [bis(cyclopentadienyl)nickel] on a layer of each inhibitor on methylated amorphous SiO₂ (a model of SiOCH), with 2.8 Si–CH₃ and 1.4 OH per nm²", "what_changes": "the inhibitor"}], "method": {"slab": "The slab was cut from a glass that the learned potential PET-MAD-S 1.6 quenched from the melt, and that r²SCAN+rVV10 relaxed to zero stress. Its lower part is held, and the cut bonds there are capped with H or OH. That potential chose which silanols to condense, and CH₃ then took the place of four of the six OH that were left. One OH lies in the open, and the other is sheltered, on a Si that also bears a CH₃. r²SCAN+rVV10 relaxed that, and found none of a learned potential's annealed forms lower. Learned potentials proposed the layer's packing. For this record DFT relaxed all but the 34 held atoms of the slab's 121 (Si₃₀C₇H₂₈O₅₆), in a periodic cell of 12.05 by 12.04 Å at 91° (1.45 nm²) that is 27.5 Å high.", "dft": "Plane-wave PAW DFT, with a cutoff of 540 eV (around which the plane waves fade out), the Γ point alone, Gaussian smearing of 0.01 eV and a dipole correction. Each gas is one molecule in a box, at the same cutoff. Structures were converged on r²SCAN+rVV10's own forces, to 0.05 eV/Å, or at worst 0.1, unless a doubt says otherwise, by our optimiser, in which a learned potential only chooses the next point. Each energy is then a single point with a search for lower electronic states, magnetic ones included. The values in HSE06-D3(BJ), optB88-vdW and rev-vdW-DF2 are such single points on r²SCAN+rVV10's structures, and not those methods' own minima or saddles.", "search": "The structures were proposed by the potential PET-MAD (PET-MAD-S 1.6, learned from r²SCAN without spin), with D3(BJ) added. For binding, the whole precursor was dropped on the layer from up to 32 starts, and the lowest were briefly annealed with the layer. A reaction's own start counts as bound too, unless the potential's way in to it has a hump that would hinder it. A lower start behind such a hump is noted, or listed as a reaction if it binds by over 1.8 eV. Each search's energies count from the lowest, in DFT, of a few forms of the layer alone, among them any lower one that it had itself made. These reactions were searched, unless a note says otherwise: the sort that is fastest on the clean face and up to two others, at the roomiest places that the layer leaves, and the likeliest of a few sorts of attack on the inhibitor. For each, the precursor was lowered into the layer from up to 32 starts, held with its bonds half made, and annealed. The lowest structures were climbed to saddles, or scanned along those bonds. Where the top was low, the precursor was also drawn back out by stages, to look for a higher point on its way in. DFT then converged the best path's top and its products, but didn't follow the path between them. A saddle has a negative curvature in DFT along the reacting bonds, and may have soft unstable motions besides. Where none was reached, the top is a structure that springs held, without the springs' energy, which can lie above or below the true saddle. Where the way in has a top too, the values are for the one whose free energy at 500 K is estimated to be higher, and each rate takes whichever is higher by its own method and temperature. A second learned potential also annealed some of the best structures, and its structure is used where DFT found that clearly lower. A lower pose or path, or another reaction altogether, may exist.", "states": "All of these are r²SCAN+rVV10's, unless a key names another method. An atom's number is its place in the cell, and a bonded neighbour is any atom within about 1.3 times the sum of the covalent radii, which at a saddle can be a mere contact. Energies count from the surface before the step, with any arriving gas far away. Atoms' moments are Hirshfeld's. A slab's gap and edges are those of the whole thin slab at its k-points, surface states and underside included, so they aren't the material's own. The dipole is the whole cell's, and is positive where its positive end is on top. The room above a site is the mean distance to the inhibitors' nearest heavy atom from points 1.5, 3 and 4.5 Å above it, each counted up to 6 Å. Positions are those of the precursor and the atoms that hold it, with the vacuum along +z.", "rates": "Rates are by transition-state theory, from each named method's energies on r²SCAN+rVV10's structures, with a value for each temperature. The spread is the range of the methods' logarithms. rev-vdW-DF2 and optB88-vdW are close kin, so their agreement shows little. Gases are ideal, with their translation, rigid rotation, symmetry number and spin. Calculated vibrations are r²SCAN+rVV10's harmonic ones, of the whole molecule and of the surface's light atoms that it engages. A small imaginary one counts as real, and any under 50 cm⁻¹ is raised to that. Estimated vibrations come from a rule of ours, which turns a gas's rigid motions into soft vibrations and is fitted to calculated ones, so their prefactors are only typical ones. On 919 calculated states, most of them outside that fit, it misses the free energy's thermal part by 12% on average (about 13-fold in a rate at 280 °C), and by far more with bulky ligands, so it's shifted to match a like calculated state where there is one. For a bulky precursor that is bonded or reacting on an insulator's layer, that shift instead comes from fits of ours to how tightly its structure is held, made on about 4,000 calculated states. With each face left out in turn, they miss those states' thermal part by 5% on average (about threefold in a rate at 250 °C). They're less sure in the most crowded states, and at a top that is no saddle. Every site is taken to cover 0.2 nm², to match the calculated one, to ignore its neighbours and to trap each molecule that strikes it while it's empty. Desorption follows from that by detailed balance. “At once” marks a constant over kT/h, about 10¹³ s⁻¹, where this theory fails and no spread is given. A reaction's rate is how fast an unreacted site is converted for good, if that were its only reaction. A product can fall back until its by-product leaves, or until a further step uses it up, which is assumed to take a second. Only the time that a site spends unreacted is counted, so a rate can exceed that step's. The rate includes the wait for a molecule, so it can't exceed the collisions, and methods that all reach that limit may still differ on the barrier. Tunnelling, other conformers and a weakly bound molecule's free gliding are left out, so the spread isn't the whole error. These are single steps on an ideal face, and not rates of growth."}, "known_errors": ["This method's transition states missed our check against measurements: r²SCAN+rVV10 put 18 of 19, mostly of small molecules on silicon and metals, lower against the gas than experiments do, and was off by 0.38 eV on average (76% of their mean size, or 3.7 decades in a rate at 250 °C), and rev-vdW-DF2 by 0.30 eV (59%). A second check judged r²SCAN+rVV10's mean errors by pass marks that we fixed beforehand. Its measurements are mostly of small molecules, and its desorptions mostly of weakly bound ones, near 200 K. The 55 free-energy barriers to desorption from metals were 22% off, mostly too high, which passes, but is no better than guessing one value for all (rev-vdW-DF2 was 30% off, mostly too low, and misses). Without Au and Ag r²SCAN+rVV10's error is 32%, which would miss. The 31 on bare oxides and graphite were 18% off, which passes (rev-vdW-DF2 was 29% off, and misses). The 20 prefactors of desorption were 1.5 decades off, mostly too high, which only just passes, but is no better than guessing one value for all. The 16 free-energy barriers to a first reaction on metals were 26% off, mostly too low, which misses (rev-vdW-DF2 was 26% off, mostly too low, and misses). The 14 free-energy barriers to a layer's decomposition on metals were 51% off, mostly too high, which misses, and is no better than guessing one value for all (rev-vdW-DF2 was 50% off, and misses). The worst was four times too high, in a perfect layer that left its fragments no free site, and 3 more layers gave no value. The 10 chances that a precursor reacts at a collision were 4.2 decades off, too high in 8, which misses, and is no better than guessing one value for all (rev-vdW-DF2 was 4.0 decades off, too high in 8, and misses). About half of those references are our estimates from the dose that saturates a face, whereas the calculation is for its best site. The 12 chances that H₂ or CH₄ reacts at a collision with a metal were 1.6 decades off, too high in 12, which passes (rev-vdW-DF2 was 1.0 decades off, too high in 10, and passes). The 43 full layers' densities were 27% off, which misses. On metals the outcome was right for 42 of 43 molecules that react on heating, and 18 of 27 that leave whole, which misses. Another 5 of its slowest cases hadn't ended. No rate was checked for a precursor of Mo, Ru or Hf, on a native oxide, or for any precursor on a layer.", "The layer is one packing in a small periodic cell, on an ideal slab, and a missing molecule repeats in every cell. A real layer has a range of gaps, and boundaries and dirt, and can spread aside to make room. A co-reactant can also change it, as by hydrolysing a silane's remaining ligands. So these numbers don't say whether a real film grows. No barrier in a layer has been checked against a measurement.", "Forty cases on layers were searched again, from another seed and with twice the effort. In r²SCAN+rVV10, 76 bound states moved by 0.06 eV on average (5% of the binding), and three were lower by 0.2 to 0.9 eV. 126 reactions' tops moved by 0.15 eV (13% of their mean distance from the gas's level): 12 were lower by 0.2 to 1.3 eV, and 14 higher by 0.2 to 1.0. So the fastest rate at 250 °C moved over a hundredfold on 17 of 75 faces. Both searches share their potentials and their rules for sites, and can miss the same path.", "Outside the rates, energies are electronic ones, extrapolated to no smearing, with no zero-point, thermal or entropy terms and no spin–orbit coupling. They hold for this slab and coverage, and the slab's size wasn't varied for this case.", "These are calculated steps on ideal slabs, and no forecast of whether or where a film grows, even where the methods agree. A rule that we built on such steps called 22 of 50 published cases of selective deposition rightly (44%), where always saying “no selectivity” gets 25.", "The SiOCH slab may not be in its lowest form. "], "doubts": ["This is one patch of 1.5 nm² of one glass, whose sites differ from each other and from other patches'. It has strained small rings, and hollows about 5 Å deep. Its methyls are all on top, where a real low-k film also has them inside, and often pores."], "on_the_full_layer": {"the_layer_alone": {"room_above_the_roomiest_site_Å": 6.0, "gap_eV": {"r²SCAN+rVV10": 5.81, "HSE06-D3(BJ)": 6.68}, "band_edges_from_the_vacuum_eV": {"r²SCAN+rVV10": {"highest_filled": -7.05, "lowest_empty": -1.24}, "HSE06-D3(BJ)": {"highest_filled": -7.72, "lowest_empty": -1.04}}, "dipole_e_Å": 0.0}, "binding": {"value": {"quantity": "adsorption energy of the whole precursor, which is negative where it binds", "eV": {"r²SCAN+rVV10": -0.58, "HSE06-D3(BJ)": -0.66, "optB88-vdW": -0.76, "rev-vdW-DF2": -0.53}, "agreement": "The slab's 4 methods with dispersion agree on the sign, and span 0.23 eV, or 40% of r²SCAN+rVV10's value."}, "held_by": "no bond or hydrogen bond, going by distances", "shortest_distances_Å": {"its H to the face's O": 2.41}, "height_of_its_Ni_above_the_undisturbed_layer's_highest_heavy_atom_Å": 0.3, "bader_charge_of_the_bound_molecule_e": 0.01}, "reactions": [{"sort": "exchange of its C₅H₅ with the face's O–H", "equation": "O–H* + NiCp₂ → O–Ni(C₅H₅)* + CpH", "outcome": "DFT converged a saddle, which in the learned potential leads from the whole precursor to the products. On the way in between the inhibitors, the potential found no hump that lay above both its own top of the reaction and a level 1.1 eV under the gas.", "values": [{"quantity": "energy of the saddle, from the layer and the gas apart", "eV": {"r²SCAN+rVV10": 0.99, "HSE06-D3(BJ)": 1.16, "optB88-vdW": 0.46, "rev-vdW-DF2": 0.77}, "agreement": "The slab's 4 methods with dispersion agree on the sign, and span 0.70 eV, or 71% of r²SCAN+rVV10's value."}, {"quantity": "barrier, from the bound precursor to the saddle", "eV": {"r²SCAN+rVV10": 1.56, "HSE06-D3(BJ)": 1.82, "optB88-vdW": 1.23, "rev-vdW-DF2": 1.31}, "agreement": "The slab's 4 methods with dispersion span 0.59 eV, or 38% of r²SCAN+rVV10's value."}, {"quantity": "that top less the same reaction's on the clean face, each from its own reactants apart, in its own cell and at its own best site, which needn't be the same one", "eV": {"r²SCAN+rVV10": 0.75, "HSE06-D3(BJ)": 0.97, "optB88-vdW": 0.43, "rev-vdW-DF2": 0.44}, "agreement": "The slab's 4 methods with dispersion agree on the sign, and span 0.54 eV, or 72% of r²SCAN+rVV10's value."}, {"quantity": "reaction energy with all the products on the surface, from the layer and the gas apart", "eV": {"r²SCAN+rVV10": 0.25, "HSE06-D3(BJ)": 0.6, "optB88-vdW": -0.31, "rev-vdW-DF2": 0.06}, "agreement": "The slab's 4 methods with dispersion disagree on the sign, and span 0.91 eV, or 364% of r²SCAN+rVV10's value."}, {"quantity": "reaction energy with its last product in the gas, from the layer and the gas apart", "eV": {"r²SCAN+rVV10": 0.95, "HSE06-D3(BJ)": 0.77, "optB88-vdW": 0.62, "rev-vdW-DF2": 0.92}, "agreement": "The slab's 4 methods with dispersion agree on the sign, and span 0.33 eV, or 35% of r²SCAN+rVV10's value."}], "states": [{"state": "the reaction's top", "energy_eV": 0.99, "lengths_Å": {"H108–C123": 1.38, "Ni122–O107": 1.91, "O107–H108": 1.25, "Ni122–C123": 2.96, "Ni122–C124": 3.45, "Ni122–C125": 3.05, "Ni122–C126": 2.18, "Ni122–C127": 2.15}, "height_of_its_Ni_above_the_undisturbed_layer's_highest_heavy_atom_Å": -1.6, "bonded_neighbours_Å": {"O107": "H108 1.25, Si72 1.62, Ni122 1.91", "H108": "O107 1.25, C123 1.38", "Ni122": "O107 1.91, C133 2.06, C137 2.10, C136 2.10, C135 2.14, C127 2.15, C134 2.18, C126 2.18", "C123": "H128 1.08, H108 1.38, C124 1.44, C127 1.45"}, "bader_charges_e": {"O107": -1.44, "H108": 0.45, "Ni122": 0.84, "C123": -0.18}, "moments_muB": {"cell": 0.0}, "gap_eV": {"r²SCAN+rVV10": 1.32, "HSE06-D3(BJ)": 2.98}, "dipole_e_Å": 0.07}, {"state": "the products on the surface", "energy_eV": 0.25, "lengths_Å": {"H108–C123": 1.09, "Ni122–O107": 1.83, "O107–H108": 2.55, "Ni122–C123": 3.0, "Ni122–C124": 3.39, "Ni122–C125": 2.98, "Ni122–C126": 2.06, "Ni122–C127": 2.0}, "height_of_its_Ni_above_the_undisturbed_layer's_highest_heavy_atom_Å": -1.5, "bonded_neighbours_Å": {"O107": "Si72 1.57, Ni122 1.83", "H108": "C123 1.09", "Ni122": "O107 1.83, C127 2.00, C133 2.04, C126 2.06, C136 2.12, C137 2.12, C135 2.13, C134 2.15", "C123": "H108 1.09, H128 1.10, C124 1.50, C127 1.51"}, "bader_charges_e": {"O107": -1.5, "H108": 0.06, "Ni122": 0.88, "C123": 0.05}, "gap_eV": {"r²SCAN+rVV10": 1.58, "HSE06-D3(BJ)": 3.15}, "dipole_e_Å": 0.49}, {"state": "the surface without what leaves", "energy_eV": 0.95, "lengths_Å": {"Ni122–O107": 1.76}, "height_of_its_Ni_above_the_undisturbed_layer's_highest_heavy_atom_Å": -2.4, "bonded_neighbours_Å": {"O107": "Si72 1.60, Ni122 1.76", "Ni122": "O107 1.76, C136 2.09, C135 2.10, C137 2.11, C134 2.13, C133 2.13"}, "bader_charges_e": {"O107": -1.47, "Ni122": 0.95}, "moments_muB": {"cell": 2.0, "Ni122": 1.39, "O107": 0.16}, "gap_eV": {"r²SCAN+rVV10": 2.01, "HSE06-D3(BJ)": 3.79}, "dipole_e_Å": 0.18}], "positions_Å": {"the reaction's top": "Si72 8.60 6.56 14.69; O107 7.57 6.13 15.86; H108 8.17 5.91 16.94; Ni122 5.90 6.34 16.75; C123 8.38 5.89 18.30; C124 8.84 7.26 18.30; C125 7.76 8.10 18.41; C126 6.58 7.31 18.59; C127 6.96 5.94 18.58; H128 9.01 5.04 18.52; H129 9.86 7.57 18.11; H130 7.78 9.18 18.34; H131 5.63 7.69 18.93; H132 6.38 5.11 18.96; C133 3.96 6.04 17.37; C134 4.26 4.91 16.55; C135 4.63 5.42 15.29; C136 4.47 6.85 15.30; C137 4.01 7.23 16.57; H138 3.68 6.00 18.42; H139 4.28 3.88 16.86; H140 5.01 4.84 14.46; H141 4.67 7.51 14.47; H142 3.80 8.24 16.90"}}, {"sort": "an attack across the Si–O bond that anchors the inhibitor", "equation": "O–[C₃H₉Si]* + NiCp₂ → O–Ni(C₅H₅)* + [C₃H₉Si]C₅H₅"}], "rates": {"celsius": [150, 250, 350], "gas_pressure_Pa": 10, "log10_collisions_with_a_site_per_second": [4.3, 4.2, 4.2], "the_whole_molecule": {"vibrations": "estimated", "entropy_of_adsorption_J_per_mol_K_at_250_C_and_1_bar": -157, "desorption": {"log10_prefactor_per_second_at_250_C": 16.2, "arrhenius_activation_energy_eV_at_250_C": {"r²SCAN+rVV10": 0.46, "rev-vdW-DF2": 0.42, "optB88-vdW": 0.65, "HSE06-D3(BJ)": 0.55}, "log10_rate_constant_per_second": {"r²SCAN+rVV10": [10.6, 11.7, 12.4], "rev-vdW-DF2": [11.2, 12.2, 12.8], "optB88-vdW": [8.4, 9.9, 10.9], "HSE06-D3(BJ)": [9.6, 10.9, 11.7], "spread": [2.8, 2.3, 1.9]}}, "log10_share_of_sites_taken_if_it_did_not_react": {"r²SCAN+rVV10": [-6.4, -7.5, -8.2], "rev-vdW-DF2": [-6.9, -7.9, -8.6], "optB88-vdW": [-4.2, -5.7, -6.7], "HSE06-D3(BJ)": [-5.4, -6.7, -7.6], "spread": [2.7, 2.2, 1.9]}}, "reactions": [{"equation": "O–H* + NiCp₂ → O–Ni(C₅H₅)* + CpH", "vibrations": "calculated and estimated", "over_its_transition_state_from_the_bound_molecule": {"log10_prefactor_per_second_at_250_C": 11.7, "arrhenius_activation_energy_eV_at_250_C": {"r²SCAN+rVV10": 1.43, "rev-vdW-DF2": 1.17, "optB88-vdW": 1.1, "HSE06-D3(BJ)": 1.69}, "log10_rate_constant_per_second": {"r²SCAN+rVV10": [-5.3, -2.1, 0.2], "rev-vdW-DF2": [-2.2, 0.4, 2.2], "optB88-vdW": [-1.3, 1.2, 2.9], "HSE06-D3(BJ)": [-8.4, -4.5, -1.9], "spread": [7.1, 5.7, 4.8]}}, "log10_reverse_rate_constant_per_second": {"r²SCAN+rVV10": [6.7, 8.1, 9.0], "rev-vdW-DF2": [6.9, 8.2, 9.1], "optB88-vdW": [6.3, 7.7, 8.7], "HSE06-D3(BJ)": [8.9, 9.8, 10.5], "spread": [2.6, 2.1, 1.8]}, "desorption_of_its_by_product": {"log10_prefactor_per_second_at_250_C": 18.0, "arrhenius_activation_energy_eV_at_250_C": {"r²SCAN+rVV10": 0.58, "rev-vdW-DF2": 0.74, "optB88-vdW": 0.81}, "log10_rate_constant_per_second": {"r²SCAN+rVV10": [11.0, 12.4, "at once"], "rev-vdW-DF2": [9.1, 10.8, 12.0], "optB88-vdW": [8.3, 10.2, 11.4], "HSE06-D3(BJ)": ["at once", "at once", "at once"]}}, "log10_chance_that_a_colliding_molecule_reacts_before_it_leaves": {"r²SCAN+rVV10": [-16.0, -13.8, -12.3], "rev-vdW-DF2": [-13.4, -11.7, -10.6], "optB88-vdW": [-9.8, -8.8, -8.1], "HSE06-D3(BJ)": [-18.0, -15.4, -13.6], "spread": [8.2, 6.6, 5.5]}, "log10_rate_per_site_per_second_if_it_were_the_only_reaction": {"r²SCAN+rVV10": [-11.7, -9.6, -8.1], "rev-vdW-DF2": [-9.2, -7.5, -6.4], "optB88-vdW": [-5.5, -4.5, -3.9], "HSE06-D3(BJ)": [-13.7, -11.2, -9.5], "spread": [8.2, 6.7, 5.6]}}, {"equation": "O–[C₃H₉Si]* + NiCp₂ → O–Ni(C₅H₅)* + [C₃H₉Si]C₅H₅, where the inhibitor's group is in square brackets", "vibrations": "estimated", "over_its_transition_state_from_the_bound_molecule": {"log10_prefactor_per_second_at_250_C": 11.5, "log10_rate_constant_per_second": {"r²SCAN+rVV10": [-21.8, -15.4, -11.1], "rev-vdW-DF2": [-21.2, -15.0, -10.7], "optB88-vdW": [-21.1, -14.9, -10.7], "HSE06-D3(BJ)": [-24.0, -17.2, -12.6], "spread": [2.9, 2.3, 1.9]}}, "log10_rate_per_site_per_second_if_it_were_the_only_reaction": {"r²SCAN+rVV10": [-28.2, -22.9, -19.4], "rev-vdW-DF2": [-28.2, -22.9, -19.4], "optB88-vdW": [-25.3, -20.6, -17.4], "HSE06-D3(BJ)": [-29.3, -23.9, -20.2], "spread": [4.0, 3.3, 2.8]}}]}}, "run_times": ["annealing of the layer with the learned potential PET-MAD and D3(BJ) (121 atoms): 353 s on 16 vCPUs (AMD EPYC).", "search for the precursor's poses on the layer with the learned potential PET-MAD and D3(BJ) (142 atoms): 710 s on 16 vCPUs (Intel Xeon).", "search for the precursor's reaction in the layer with the learned potential PET-MAD and D3(BJ), 2 runs (142 atoms): 3,248 to 3,766 s each on 16 vCPUs (AMD EPYC, Intel Xeon).", "r²SCAN+rVV10 relaxation of a molecule in the DFT code, with the learned potential PET-MAD choosing the steps (21 atoms): 77 s on 16 vCPUs (AMD EPYC).", "r²SCAN+rVV10 single point of a molecule in the DFT code, with a search for lower electronic states (21 atoms): 117 s on 16 vCPUs (Intel Xeon).", "r²SCAN+rVV10 relaxation, with the learned potential PET-MAD choosing the steps, 10 runs (119 to 142 atoms): 27 to 1,012 s each on 16 vCPUs (AMD EPYC, Intel Xeon).", "anneals by molecular dynamics, and relaxations with a learned potential, and not DFT, 3 runs (142 atoms): 119 to 171 s each on one shared H100.", "r²SCAN+rVV10 single point, with a search for lower electronic states, 9 runs (119 to 142 atoms): 81 to 314 s each on 16 vCPUs (AMD EPYC, Intel Xeon).", "r²SCAN+rVV10 search for a saddle in the DFT code, with the learned potential PET-MAD choosing the steps, 5 runs (142 atoms): 370 to 1,114 s each on 16 vCPUs (AMD EPYC, Intel Xeon).", "r²SCAN+rVV10 relaxation of a molecule in the DFT code, with the learned potential PET-MAD choosing the steps, 2 runs (11 to 23 atoms): 29 to 131 s each on 8 vCPUs (AMD EPYC, Intel Xeon).", "r²SCAN+rVV10 single point of a molecule in the DFT code, with a search for lower electronic states, 2 runs (11 to 23 atoms): 53 to 227 s each on 8 vCPUs (AMD EPYC, Intel Xeon).", "rev-vdW-DF2 single point, with a search for lower electronic states (121 atoms): 69 s on 16 vCPUs (Intel Xeon).", "optB88-vdW single point, with a search for lower electronic states (121 atoms): 55 s on 16 vCPUs (AMD EPYC).", "HSE06-D3(BJ) single point, with a search for lower electronic states (121 atoms): 25 s on one H200.", "rev-vdW-DF2 single point of a molecule in the DFT code, with a search for lower electronic states (21 atoms): 39 s on 16 vCPUs (AMD EPYC).", "optB88-vdW single point of a molecule in the DFT code, with a search for lower electronic states (21 atoms): 89 s on 16 vCPUs (Intel Xeon).", "HSE06-D3(BJ) single point of a molecule in the DFT code, with a search for lower electronic states, 2 runs (21 to 23 atoms): 58 to 92 s each on 16 vCPUs (AMD EPYC, Intel Xeon).", "rev-vdW-DF2 single point of a molecule in the DFT code, with a search for lower electronic states, 2 runs (11 to 23 atoms): 24 to 85 s each on 8 vCPUs (AMD EPYC, Intel Xeon).", "optB88-vdW single point of a molecule in the DFT code, with a search for lower electronic states, 2 runs (11 to 23 atoms): 17 to 85 s each on 8 vCPUs (AMD EPYC, Intel Xeon).", "HSE06-D3(BJ) single point of a molecule in the DFT code, with a search for lower electronic states (11 atoms): 21 s on 8 vCPUs (AMD EPYC).", "rev-vdW-DF2 single points on 7 structures in the DFT code, with a search for lower electronic states (142 atoms): 1,190 s on 16 vCPUs (Intel Xeon).", "optB88-vdW single points on 7 structures in the DFT code, with a search for lower electronic states (142 atoms): 1,551 s on 16 vCPUs (Intel Xeon).", "HSE06-D3(BJ) single points on 7 structures in the DFT code, with a search for lower electronic states (142 atoms): 10,571 s on 16 vCPUs (Intel Xeon).", "r²SCAN+rVV10 force constants by finite differences in the DFT code, 4 runs (21 to 142 atoms): 146 to 4,514 s each on 16 vCPUs (AMD EPYC, Intel Xeon)."]}